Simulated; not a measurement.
{"formula": "Cu2CdSiTeSe3", "space_group": "Cm", "property": "dielectric response", "method": {"name": "r²SCAN perturbation theory, at 0 K", "program": "dft"}, "notes": ["In our tests on crystals that have gaps under 1.5 eV and no Pb or Bi, the electronic permittivity was up to 40% off.", "Our six compounds of Cu had electronic permittivities 15 to 38% too high.", "The indices and the reflectance, at normal incidence, hold well below the gap and above the vibrations, and the polarisability is by Clausius and Mossotti's relation. A single permittivity is a mean over directions, and the single index and the reflectance follow from the mean electronic permittivity. The principal indices are listed lowest first, and the birefringence is their spread.", "Tensors have x along a and y in the plane of a and b, and a Born tensor is that of the atom at its site's listed position, with a row for each direction of the field. An element's sites are numbered in the structure's order.", "The listed frequencies are harmonic, at Γ and transverse, with each degenerate set given once. Stability away from Γ wasn't calculated.", "The static permittivity is for a cell that keeps its shape, so it leaves out any part from a piezoelectric strain.", "The values leave out spin–orbit coupling.", "The remaining notes are on the crystal's structure and ground state.", "r²SCAN puts Cu's and Ag's filled d levels too high, so such a compound's gap is typically 0.6 to 1.1 eV too narrow, and can close."], "caution": "Some of these results are doubtful; see the notes after them.", "values": {"static_permittivity": 11.7, "electronic_permittivity": 9.11, "ionic_permittivity": 2.6, "refractive_index": 3.02, "principal_refractive_indices": [2.974, 3.018, 3.064], "birefringence": 0.09, "reflectance_below_the_gap": 0.252, "electronic_polarisability_Å3_per_formula_unit": 33.1, "static_permittivity_tensor": [[11.9, 0, 0], [0, 12.0, 0], [0, 0, 11.2]], "electronic_permittivity_tensor": [[9.14, 0, 0.09], [0, 8.84, 0], [0.09, 0, 9.35]], "born_charges_e": [{"site": "Cu", "mean": 0.93, "tensor": [[1.01, 0.17, -0.02], [-0.17, 0.9, 0.07], [0.03, 0.02, 0.88]]}, {"site": "Cd", "mean": 2.41, "tensor": [[2.65, 0, -0.03], [0, 2.72, 0], [-0.06, 0, 1.87]]}, {"site": "Si", "mean": 2.57, "tensor": [[2.42, 0, -0.05], [0, 2.56, 0], [0.07, 0, 2.73]]}, {"site": "Te", "mean": -1.29, "tensor": [[-1.97, 0, 0.04], [0, -0.66, 0], [-0.09, 0, -1.25]]}, {"site": "Se1", "mean": -1.86, "tensor": [[-2.61, 0, 0.24], [0, -1.13, 0], [0.29, 0, -1.83]]}, {"site": "Se2", "mean": -1.85, "tensor": [[-1.25, -0.1, -0.09], [-0.04, -2.65, -0.25], [-0.13, -0.26, -1.64]]}], "infrared_active_frequencies_cm-1": [46, 46, 65, 73, 93, 96, 138, 142, 143, 159, 159, 174, 177, 179, 183, 189, 194, 198, 357, 361, 393], "permittivity_that_each_adds": [0.14, 0.12, 0.0, 0.07, 0.04, 0.05, 0.21, 0.48, 0.41, 0.0, 0.0, 0.09, 0.03, 0.05, 0.2, 0.05, 0.02, 0.02, 0.2, 0.23, 0.2], "other_optical_frequencies_cm-1": [], "highest_polar_longitudinal_frequency_cm-1": 405}, "structure": {"cell": {"a": 8.287, "b": 8.237, "c": 6.878, "beta": 126.03}, "sites": [["Cu", "4b", 0, 0.2373, 0], ["Cd", "2a", 0.4943, 0, 0.4776], ["Si", "2a", 0.9767, 0, 0.4798], ["Te", "2a", 0.3524, 0, 0.7599], ["Se", "2a", 0.8913, 0, 0.7448], ["Se", "4b", 0.3576, 0.2779, 0.2237]], "relaxed_in": "r²SCAN", "starting_structure": "a calculated one from the Open Quantum Materials Database"}, "ground_state": {"method": "r²SCAN", "program": "dft", "energy_above_hull_meV_per_atom": 21, "magnetic_order": "none"}, "notes_on_the_results": {"notes": ["The k-mesh may be coarse for the vibrations. It wasn't refined further, since a small error in their forces would change the static permittivity by under 4%.", "The least direct gap is only 0.69 eV in r²SCAN, whose gaps are usually too narrow, so the electronic permittivity and the figures that follow from it may be too large. In our tests r²SCAN's ε∞ was 7% above measurement in GaAs, but 29% in Cu₂O, whose band edge has d states.", "Of the 2.60 that the ions add to the mean permittivity, 0.48 comes from the vibration at 142 cm⁻¹ (kinetic energy 33% Cu, 33% Se and 30% Cd), 0.41 from that at 143 cm⁻¹ (38% Cd, 29% Cu and 24% Te) and 0.23 from that at 361 cm⁻¹ (83% Si and 17% Se). The lowest vibration that adds 0.1 or more is at 46 cm⁻¹ (41% Cd, 26% Se, 22% Cu and 11% Te), and adds 0.14. The polar vibrations' mean frequency, weighted by what each adds and taken over inverse squares, is 108 cm⁻¹.", "The lowest optical vibration's kinetic energy is 41% Cd, 26% Se, 22% Cu and 11% Te, and the highest one's 85% Si and 14% Se."], "on_the_method": {"known_error": "In our tests against measurements, in r²SCAN, electronic permittivities over 5, in transition metals' compounds, were typically 16% too high (12 crystals), and static ones under 20 in those compounds were 13% off (10, mostly measured at room temperature)."}}, "run_times": {"this_property": ["r²SCAN DFPT Γ-point phonons, permittivity and Born charges with their ground state (8 atoms, 200 k-points, further k-points of its own for the field's response): 3.0 min on 16 vCPUs (AMD EPYC)."]}}